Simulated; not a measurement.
{"formula": "ScGaS2", "space_group": "P6_3/mmc", "property": "effective masses", "method": {"name": "r²SCAN without spin–orbit coupling or phonons, as the bare bands' conductivity masses, averaged over each edge's carriers at 300 K", "program": "The DFT code and BoltzTraP2 26.3.1", "known_error": "In our tests against HSE06 with spin–orbit coupling, r²SCAN's mean masses were 8% off for the electrons of 12 semiconductors and 13% off for the holes of nine, which were mostly too light."}, "notes": ["A carrier's mass is the harmonic mean over directions.", "The distance to the next band is the least at one k-point, among the states within 0.1 eV of the edge."], "caution": "Some of these results are doubtful; see the notes after them.", "values": {"electron_mass_mₑ": 0.93, "electron_masses_by_direction_mₑ": {"in the ab plane": 0.64, "along c": 11}, "electron_density_of_states_mass_mₑ": 3.3, "effective_density_of_conduction_states_at_300_K_per_cm3": 1.5e+20, "conduction_bottom_at": "M", "distance_to_the_next_conduction_band_eV": 0.0, "hole_mass_mₑ": 0.27, "hole_masses_by_direction_mₑ": {"in the ab plane": 0.38, "along c": 0.17}, "hole_density_of_states_mass_mₑ": 0.28, "effective_density_of_valence_states_at_300_K_per_cm3": 3.8e+18, "valence_top_at": "Γ", "distance_to_the_next_valence_band_eV": 1.52}, "structure": {"cell": {"a": 3.716, "c": 14.054}, "sites": [["Sc", "2a", 0, 0, 0], ["Ga", "2c", "1/3", "2/3", 0.25], ["S", "4f", "1/3", "2/3", 0.6034]], "relaxed_in": "r²SCAN", "starting_structure": "a calculated one from the Alexandria database"}, "ground_state": {"method": "r²SCAN", "program": "dft", "energy_above_hull_meV_per_atom": 162, "magnetic_order": "none"}, "notes_on_the_results": {"notes": ["HSE06 puts the conduction bottom at K, so the electrons' masses may differ from these.", "The remaining notes are on the crystal's structure and ground state.", "At its size, the gap in r²SCAN is typically 20 to 40% too narrow, by our tests, and can be under half the real one."]}, "run_times": {"this_property": ["r²SCAN single point with band energies, 3 runs (8 atoms, 243 k-points): from 8 s (bands at 32 k-points) to 12 s (bands at 154 k-points) on 4 vCPUs (AMD EPYC), summing to 28 s.", "r²SCAN single point with band energies, 3 runs (8 atoms, 243 k-points): from 7 s (bands at 210 k-points) to 10 s (bands at 320 k-points) on 16 vCPUs (AMD EPYC), summing to 24 s.", "BoltzTraP2, band interpolation and Boltzmann transport (8 atoms, 4 bands, 391 irreducible k-points): 21 s on 4 vCPUs (AMD EPYC).", "Together these used 9.7 vCPU-minutes."]}}